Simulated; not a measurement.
{"formula": "La4Ir3", "space_group": "R-3m", "property": "relaxed structure and formation energy", "method": {"name": "r²SCAN", "program": "our DFT code", "known_error": "On alloys and other crystals with few anions or none in our tests, it missed measured formation enthalpies by 0.05 eV per atom and volumes by 1.5% on average. Its competing phases and elements may have used any of our builds. Put on one zero, their energies agreed within 0.13 meV per atom in nine of ten, but about one magnetic run in fifty ended in another state."}, "notes": ["A learned potential took the relaxation's first steps, and DFT finished it. No distortion of lower symmetry was looked for, except any that an order of spins or orbitals brings, so the crystal may be unstable against one.", "The values with spin–orbit coupling rest on a further run, with no atom moved. All the others leave it out. In our tests on six compounds, our DFT code and VASP differed by 0.01 eV per atom on average in the coupling's effect on the formation energy.", "The hull is built from a list of measured and predicted phases of these elements, in the same method. Most of those were relaxed by a learned potential and then loosely by DFT, which in a few left the potential's cell as it was.", "In our tests the cohesive energies of 22 transition metals missed by 0.4 eV per atom on average, and a compound carries its elements' errors in proportion.", "The states at the Fermi level are averaged over about 0.1 eV.", "A label such as La1 counts that element's sites, in the structure's order.", "The formation energy is relative to double hcp La and fcc Ir."], "values": {"formation_energy_eV_per_atom": -0.702, "energy_above_hull_meV_per_atom": 58, "cohesive_energy_eV_per_atom": 6.0, "band_gap_eV": 0.0, "states_at_fermi_level_per_eV_per_atom": 0.4, "unenhanced_sommerfeld_coefficient_mJ_per_K2_per_mol_of_atoms": 0.94, "density_g_per_cm3": 10.36, "volume_Å3_per_atom": 25.93, "magnetic_order": "none", "formation_energy_with_spin_orbit_eV_per_atom": -0.673, "band_gap_with_spin_orbit_eV": 0.0, "states_at_fermi_level_with_spin_orbit_per_eV_per_atom": 0.44, "dimensions_of_bonding": 3, "is_polar": false, "nearest_neighbours_Å": {"La–Ir": 3.03}, "neighbours": {"La1": "5 Ir (1 at 3.03, 3 at 3.05 and 1 at 3.12 Å) and 6 La (3 at 3.56 and 3 at 3.57 Å)", "La2": "7 Ir (3 at 3.08, 3 at 3.11 and 1 at 3.20 Å) and 6 La (3 at 3.56 and 3 at 3.57 Å)", "Ir1": "8 La (6 at 3.08 and 2 at 3.12 Å) and 6 Ir at 3.62 Å", "Ir2": "8 La at 3.03 to 3.20 Å and 3 Ir at 3.62 Å"}, "lowest_mixture_of_other_formulas": [{"formula": "La5Ir3", "space_group": "P4/ncc", "share_of_atoms": 0.571, "formation_energy_eV_per_atom": -0.729, "structure_is_from": "the Materials Project"}, {"formula": "LaIr", "space_group": "P6_3/mmc", "share_of_atoms": 0.429, "formation_energy_eV_per_atom": -0.8, "structure_is_from": "Alexandria"}], "energy_above_that_mixture_meV_per_atom": 57}, "structure": {"cell": {"a": 5.018, "c": 24.966}, "sites": [["La", "6c", 0, 0, 0.1251], ["La", "6c", 0, 0, 0.3748], ["Ir", "3a", 0, 0, 0], ["Ir", "6c", 0, 0, 0.2464]], "relaxed_in": "r²SCAN", "before_relaxation": {"source": "a guess, made by putting other elements into a known structure and scaling its cell", "space_group": "R-3m", "cell": {"a": 5.041, "c": 24.723}, "sites": [["La", "6c", 0, 0, 0.1268], ["La", "6c", 0, 0, 0.378], ["Ir", "3a", 0, 0, 0], ["Ir", "6c", 0, 0, 0.2509]]}}, "notes_on_the_results": {"notes": ["The crystal lies 58 meV per atom above another structure of this formula, one built by analogy with a form of La₄Rh₃, in space group I-43d. That structure has a formation energy of −0.760 eV per atom and 25.9 Å³ per atom, and is listed with 14 atoms in its primitive cell. On its own mesh of k-points, that structure's gap is zero in r²SCAN.", "No lower state came from starting with parallel spins."]}, "run_times": {"relaxation_and_ground_state": ["The learned potential PET-MAD, first guess at the structure, which DFT may not use (7 atoms): 9 s on 4 vCPUs (AMD EPYC).", "Our DFT code, r²SCAN single point, 5 runs (7 atoms): from 8 s (64 k-points, spin-polarised) to 15 s (196 k-points, spin-polarised, light settings) on 4 vCPUs, summing to 57 s.", "Our DFT code, r²SCAN relaxation (7 atoms, 256 k-points, 5 steps): 19 s on 4 vCPUs (AMD EPYC).", "Our DFT code, r²SCAN single point with band energies (7 atoms, 256 k-points, bands at 150 k-points): 29 s on 4 vCPUs (Intel Xeon).", "Our DFT code, r²SCAN single point with density of states (7 atoms, 108 k-points, 864-point k-mesh for the density of states): 44 s on 4 vCPUs (Intel Xeon).", "Our DFT code, r²SCAN+SOC single point with density of states (7 atoms, 108 k-points, 864-point k-mesh for the density of states): 58 s on 16 vCPUs (Intel Xeon).", "Together these used 26 vCPU-minutes."]}}